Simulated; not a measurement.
{"formula": "LaAu2Ge", "space_group": "P6_3/mmc", "property": "electric field gradients and quadrupole couplings", "method": {"name": "r²SCAN", "program": "dft", "known_error": "These runs use's own PAW data, which differ from the ground state's."}, "notes": ["The gradients are for atoms at rest. Vzz is the tensor's principal value of largest size. A coupling is the size of eQVzz/h, for the isotope's tabulated quadrupole moment Q (Stone, IAEA, INDC(NDS)-0833, 2021).", "Spin–orbit coupling is left out, which can move the gradients at and beside Au. In our tests it moved some heavy elements' by next to nothing, and Bi's in Bi₂Se₃ by over half."], "caution": "Some of these results are doubtful; see the notes after them.", "values": {"sites": {"La": {"Vzz_1e21_V_per_m2": -0.6, "asymmetry": 0.0, "isotope": "139La", "quadrupole_coupling_size_MHz": 2.98, "highest_NQR_line_MHz": 0.639}, "Au": {"Vzz_1e21_V_per_m2": 3.06, "asymmetry": 0.0, "Vzz_axis": "along c", "isotope": "197Au", "quadrupole_coupling_size_MHz": 40.4, "highest_NQR_line_MHz": 20.2}, "Ge": {"Vzz_1e21_V_per_m2": -7.86, "asymmetry": 0.0, "isotope": "73Ge", "quadrupole_coupling_size_MHz": 37.2, "highest_NQR_line_MHz": 6.21}}}, "structure": {"cell": {"a": 4.606, "c": 9.852}, "sites": [["La", "2c", "1/3", "2/3", 0.25], ["Au", "4f", "1/3", "2/3", 0.5884], ["Ge", "2a", 0, 0, 0]], "relaxed_in": "r²SCAN", "starting_structure": "a calculated one from the Alexandria database"}, "ground_state": {"method": "r²SCAN", "program": "dft", "energy_above_hull_meV_per_atom": 126, "magnetic_order": "none"}, "notes_on_the_results": {"notes": ["By Löwdin's projections in the DFT code, Au's d orbitals hold 9.60 electrons, and dxy + dx²−y² − (dxz + dyz)/2 − dz² is −0.03, with z along the axis of Vzz. These counts move charge from anions to cations, so they compare only between sites with like neighbours, and to about 0.03 electron. A positive imbalance makes Vzz more positive, but uneven p orbitals, which aren't counted, often outweigh it.", "The gradient at Au is less sure than the known error says. Those of linear gold(I) were 11 to 38% too small, and those of square-planar gold(III) up to 1.9 mm/s off, most of all where the measured one is near zero.", "At La and Ge, a coarser mesh of k-points may change the gradient by up to a quarter, or by 0.04 × 10²¹ V/m² where it is small."]}, "run_times": {"this_property": ["r²SCAN single point with electric field gradients (8 atoms, 2,916 k-points): 60 s on 4 vCPUs (Intel Xeon).", "r²SCAN single point with electric field gradients on a coarser k-mesh as a check (8 atoms, 1,372 k-points): 48 s on 4 vCPUs (Intel Xeon).", "r²SCAN single point (8 atoms, 605 k-points): 21 s on 4 vCPUs (Intel Xeon).", "Together these used 8.6 vCPU-minutes."]}}